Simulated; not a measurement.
{"formula": "Tl2Ba2CaCu2O8", "space_group": "I4/mmm", "property": "relaxed structure and ground state", "method": {"name": "PBE+D3", "program": "dft", "in_general": "The crystal is relaxed with density functional theory in a plane-wave PAW code, using PBE+D3, with spin. That is PBE, a GGA functional, with the D3(BJ) correction for dispersion forces. DFT starts from a learned potential's guess (PET-MAD or PET-OMat) where that lies near the starting structure, and from the starting structure too where the guess goes far. A few collinear magnetic orders are tried wherever a moment survives, and the relaxation keeps the starting symmetry unless such an order lowers it. All this is at 0 K, for perfectly ordered crystals, without zero-point energy, spin–orbit coupling or a Hubbard U."}, "values": {"volume_Å3_per_atom": 14.8, "density_g_per_cm3": 7.32, "formation_energy_eV_per_atom": -1.572, "band_gap_eV": 0.0, "magnetic_order": "none"}, "structure": {"cell": {"a": 3.849, "c": 29.971}, "sites": [["Tl", "4e", 0, 0, 0.2882], ["Ba", "4e", 0, 0, 0.1169], ["Ca", "2a", 0, 0, 0], ["Cu", "4e", 0, 0, 0.4504], ["O", "4e", 0, 0, 0.2188], ["O", "4e", 0, 0, 0.3558], ["O", "8g", 0, 0.5, 0.0518]], "relaxed_in": "PBE+D3", "starting_structure": "a calculated one from the Materials Project", "before_relaxation": {"space_group": "I4/mmm", "cell": {"a": 3.889, "c": 30.404}, "sites": [["Tl", "4e", 0, 0, 0.2877], ["Ba", "4e", 0, 0, 0.1172], ["Ca", "2a", 0, 0, 0], ["Cu", "4e", 0, 0, 0.4494], ["O", "4e", 0, 0, 0.2193], ["O", "4e", 0, 0, 0.3544], ["O", "8g", 0, 0.5, 0.0521]]}}, "notes_on_the_results": {"notes": ["Relaxed Tl₂Ba₂CaCu₂O₈: space group I4/mmm, 15 atoms in the primitive cell, 14.80 Å³ per atom, 7.32 g/cm³", "Neighbours: Tl has 6 O (1 at 2.03, 1 at 2.08 and 4 at 2.73 Å, the nearest two 180° apart). Ba has 9 O (4 at 2.74, 4 at 2.84 and 1 at 3.05 Å). Ca has 8 O at 2.47 Å [CaO₈ cube]. Cu has 5 O (4 at 1.93 and 1 at 2.83 Å) [CuO₄ square]. O1 has 5 Tl (1 at 2.08 and 4 at 2.73 Å) and 1 Ba at 3.05 Å. O2 has 1 Tl at 2.03 Å, 1 Cu at 2.83 Å and 4 Ba at 2.84 Å. O3 has 2 Cu at 1.93 Å (176° apart), 2 Ca at 2.47 Å and 2 Ba at 2.74 Å. The shortest Cu–Cu distance is 2.98 Å, Ca–Cu 3.10 Å, Ba–Cu 3.39 Å, Ba–Ca 3.50 Å, Tl–Tl 3.56 Å, Ba–Ba 3.85 Å, Ca–Ca 3.85 Å and Tl–Ba 3.94 Å.", "Formation energy: −1.572 eV per atom, from hcp Tl (space group P6_3/mmc), bcc Ba (space group Im-3m), fcc Ca (space group Fm-3m), fcc Cu (space group Fm-3m) and O₂ molecules.", "Magnetism: no moments.", "This is the lowest state found from nine collinear starts. On the structure relaxed from parallel spins, rougher runs with fewer k-points give the states these energies in meV per Cu, by the share of Cu–Cu pairs that are opposed: all at 2.98 Å and all at 3.85 Å (0.2 μB on Cu), −1.9; no moments, 0. With each relaxed and with the full k-points, none of them keeps its moments.", "Band gap (PBE+D3): none, so it is a metal. The density of states at the Fermi level, averaged over about 0.1 eV, is 0.16 per eV per atom."]}, "run_times": {"this_calculation": ["PBE+D3 single point, 10 runs: from 10 s (15 atoms, 81 k-points, light settings) to 50 s (30 atoms, 64 k-points, spin-polarised, light settings) on 4 vCPUs (Intel Xeon), summing to 3.7 min.", "PBE+D3 single point, 6 runs (30 atoms, spin-polarised): from 9 s (64 k-points, light settings) to 41 s (200 k-points) on 16 vCPUs, summing to 2.3 min.", "PBE+D3 relaxation, 2 runs (15 atoms, 200 k-points, spin-polarised, 6 steps): 12 to 13 s each on 16 vCPUs (AMD EPYC).", "PBE+D3 single point with band energies (15 atoms, 200 k-points, bands at 119 k-points): 15 s on 16 vCPUs (Intel Xeon).", "s-dftd3, D3 dispersion energies at several volumes (15 atoms): 2 s on 4 vCPUs (AMD EPYC).", "Together these used 62 vCPU-minutes."]}}